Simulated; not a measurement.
{"formula": "Sr3Ag2", "space_group": "R-3", "property": "relaxed structure and formation energy", "method": {"name": "r²SCAN", "program": "dft", "known_error": "On alloys and other crystals with few anions or none in our tests, it missed measured formation enthalpies by 0.05 eV per atom and volumes by 1.5% on average. Its competing phases and elements may have used one too. Put on one zero, their energies agreed within 0.13 meV per atom in nine of ten, but about one magnetic run in fifty ended in another state."}, "notes": ["A learned potential took the relaxation's first steps, and DFT finished it. No distortion of lower symmetry was looked for, except any that an order of spins or orbitals brings, so the crystal may be unstable against one.", "The hull is built from a list of measured and predicted phases of these elements, in the same method. Most of those were relaxed by a learned potential and then loosely by DFT, which in a few left the potential's cell as it was.", "In our tests the cohesive energies of 22 transition metals missed by 0.4 eV per atom on average, and a compound carries its elements' errors in proportion.", "The states at the Fermi level are averaged over about 0.1 eV.", "A label such as Sr1 counts that element's sites, in the structure's order.", "The formation energy is relative to fcc Sr (ferromagnetic in r²SCAN, unlike the real metal; the moments lower it by about 8 meV per atom) and fcc Ag."], "caution": "Some of these results are doubtful; see the notes after them.", "structure": {"cell": {"a": 10.006, "c": 18.578}, "sites": [["Sr", "3a", 0, 0, 0], ["Sr", "6c", 0, 0, 0.2067], ["Sr", "18f", 0.0191, 0.2598, 0.5943], ["Ag", "18f", 0.0259, 0.6006, 0.5618]], "relaxed_in": "r²SCAN", "before_relaxation": {"source": "a measured one from the Crystallography Open Database", "space_group": "R-3", "cell": {"a": 9.962, "c": 18.61}, "sites": [["Sr", "3a", 0, 0, 0], ["Sr", "6c", 0, 0, 0.2072], ["Sr", "18f", 0.0062, 0.2456, 0.594], ["Ag", "18f", 0.0249, 0.6033, 0.563]]}}, "values": {"formation_energy_eV_per_atom": -0.236, "energy_above_hull_meV_per_atom": 0, "cohesive_energy_eV_per_atom": 2.46, "band_gap_eV": 0.0, "states_at_fermi_level_per_eV_per_atom": 0.65, "unenhanced_sommerfeld_coefficient_mJ_per_K2_per_mol_of_atoms": 1.52, "density_g_per_cm3": 4.44, "volume_Å3_per_atom": 35.8, "magnetic_order": "none", "dimensions_of_bonding": 3, "is_polar": false, "nearest_neighbours_Å": {"Ag–Ag": 2.92, "Sr–Ag": 3.26}, "neighbours": {"Sr1": "6 Ag at 3.41 Å and 8 Sr (2 at 3.84 and 6 at 3.93 Å)", "Sr2": "6 Ag (3 at 3.26 and 3 at 3.38 Å) and 4 Sr (1 at 3.84 and 3 at 4.07 Å)", "Sr3": "5 Ag (4 at 3.35 to 3.43 and 1 at 3.95 Å) and 11 Sr at 3.93 to 4.57 Å", "Ag": "1 Ag at 2.92 Å and 8 Sr (7 at 3.26 to 3.43 and 1 at 3.95 Å)"}, "lowest_mixture_of_other_formulas": [{"formula": "SrAg", "space_group": "Pnma", "share_of_atoms": 0.533, "formation_energy_eV_per_atom": -0.289, "structure_is_from": "the Materials Project"}, {"formula": "Sr5Ag2", "space_group": "C2/c", "share_of_atoms": 0.467, "formation_energy_eV_per_atom": -0.168, "structure_is_from": "Alexandria"}], "energy_above_that_mixture_meV_per_atom": -3}, "measured": ["Measured at an unlisted temperature: a = 9.962 Å and c = 18.610 Å (Revue de Chimie Minerale 21, 273, 1984; COD 1509721). The relaxed volume is 0.7% larger. In the measured cell, the relaxed fractional coordinates put every atom within 0.14 Å of its measured place.", "Measured: volume 35.54 Å³/atom (diffraction)."], "notes_on_the_results": {"notes": ["Learned potentials relaxed some other structures of this formula and put them higher, and DFT didn't calculate them, so one may still be lower. The nearest is in space group P4/mbm, and is estimated to lie about 10 meV per atom higher.", "The relaxed crystal is itself among the listed phases, one from the Materials Project, and the Materials Project or the COD lists a sample in its space group.", "No lower state came from starting with parallel or opposed spins. The first, coarse run had moments, which died in the relaxation."]}, "run_times": {"relaxation_and_ground_state": ["r²SCAN single point, 11 runs (15 atoms): from 18 s (81 k-points, light settings) to 94 s (81 k-points, spin-polarised, light settings) on 4 vCPUs, summing to 9.8 min.", "r²SCAN relaxation (15 atoms, 80 k-points, spin-polarised, 5 steps): 5 s on one H100 GPU.", "r²SCAN relaxation (15 atoms, 175 k-points, 4 steps): 36 s on 4 vCPUs (AMD EPYC 9R45).", "r²SCAN single point with band energies (15 atoms, 80 k-points, bands at 100 k-points): 49 s on 4 vCPUs (Intel Xeon 6975P-C).", "Together these used 45 vCPU-minutes and 5 s of an H100."]}}